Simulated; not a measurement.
{"formula": "Na2Mn3Cl8", "space_group": "R-3m", "property": "relaxed structure and formation energy", "method": {"name": "r²SCAN+U (U = 1.7 eV on Mn)", "program": "dft", "known_error": "On oxides and halides with a U in our tests, it missed measured formation enthalpies by 0.03 eV per atom and volumes by 1% on average. Its competing phases and elements may have used any of our builds. Put on one zero, their energies agreed within 0.13 meV per atom in nine of ten, but about one magnetic run in fifty ended in another state."}, "notes": ["A learned potential took the relaxation's first steps, and DFT finished it. No distortion of lower symmetry was looked for, except any that an order of spins or orbitals brings, so the crystal may be unstable against one.", "The hull is built from a list of measured and predicted phases of these elements, in the same method. Most of those were relaxed by a learned potential and then loosely by DFT, which in a few left the potential's cell as it was.", "The energies of the metals with a U, and of O₂, F₂ and Cl₂, each have a shift that is fitted to measured formation enthalpies.", "A label such as Cl1 counts that element's sites, in the structure's order.", "The formation energy is relative to bcc Na, Mn's fitted energy and Cl₂'s fitted energy.", "Our list of phases has no other structure of this formula, so none was compared.", "Its gap is called direct or indirect in the zone of the magnetic cell, which is twice as large as the crystal's primitive cell and folds its bands.", "In our tests on five chlorides and bromides, the gap in r²SCAN with a U was up to 1.5 eV too narrow.", "r²SCAN+U can choose the wrong magnetic order, or give one to a crystal that really has none."], "caution": "Some of these results are doubtful; see the notes after them.", "structure": {"cell": {"a": 7.46, "c": 19.616}, "sites": [["Na", "6c", 0, 0, 0.3418], ["Mn", "9d", 0.5, 0, 0.5], ["Cl", "6c", 0, 0, 0.0952], ["Cl", "18h", 0.1585, 0.8415, 0.2399]], "relaxed_in": "r²SCAN+U (U = 1.7 eV on Mn)", "before_relaxation": {"source": "a measured one from the Crystallography Open Database", "space_group": "R-3m", "cell": {"a": 7.456, "c": 19.591}, "sites": [["Na", "6c", 0, 0, 0.343], ["Mn", "9d", 0.5, 0, 0.5], ["Cl", "6c", 0, 0, 0.0928], ["Cl", "18h", 0.1654, 0.8346, 0.2385]]}}, "values": {"formation_energy_eV_per_atom": -1.778, "energy_above_hull_meV_per_atom": 1, "band_gap_eV": 4.19, "gap_is_direct": true, "least_direct_gap_eV": 4.19, "density_g_per_cm3": 2.61, "volume_Å3_per_atom": 24.24, "magnetic_order": "antiferromagnetic", "kind_of_order_is_decided_in_this_method": false, "net_moment_μB_per_formula_unit": 0.0, "dimensions_of_bonding": 3, "is_polar": false, "nearest_neighbours_Å": {"Mn–Cl": 2.55, "Na–Cl": 2.81}, "neighbours": {"Na": "6 Cl (3 at 2.81 and 3 at 2.86 Å) [NaCl₆ trigonal prism]", "Mn": "6 Cl (4 at 2.55 and 2 at 2.57 Å) [MnCl₆ octahedron, angles 86 to 94°]", "Cl1": "3 Mn at 2.57 Å", "Cl2": "2 Mn at 2.55 Å (94° apart) and 2 Na at 2.81 and 2.86 Å"}, "shortest_distances_of_other_pairs_Å": {"Mn–Mn": 3.73}, "lowest_mixture_of_other_formulas": [{"formula": "Na2MnCl4", "space_group": "Cmmm", "share_of_atoms": 0.538, "formation_energy_eV_per_atom": -1.901, "structure_is_from": "Alexandria"}, {"formula": "MnCl2", "space_group": "R-3m", "share_of_atoms": 0.462, "formation_energy_eV_per_atom": -1.637, "structure_is_from": "the Materials Project"}], "energy_above_that_mixture_meV_per_atom": 1}, "measured": ["Measured at an unlisted temperature: a = 7.456 Å and c = 19.591 Å (Acta Crystallographica B 31, 770, 1975; COD 2106618). The relaxed volume is 0.2% larger. In the measured cell, the relaxed fractional coordinates put every atom within 0.10 Å of its measured place.", "The measured magnetic order is antiferromagnetic, in an incommensurate pattern, at 0.3 K, by neutron diffraction, on a powder (Paddison et al., arXiv:2304.08680, 2023).", "The measured Néel temperature is 1.6 K, by neutron diffraction and magnetic measurements, on a powder (Paddison et al., arXiv:2304.08680, 2023).", "The measured Weiss temperature is −4.6 K, from the magnetic susceptibility, on a powder (Paddison et al., arXiv:2304.08680, 2023).", "A real order can be non-collinear, or repeat over a longer distance than any of the few arrangements that are calculated.", "Measured: volume 24.19 Å³/atom (diffraction)."], "notes_on_the_results": {"notes": ["Through its 6 Cl, Na shares edges with 3 Na and 3 Mn, and corners with 6 Mn. Through its 6 Cl, Mn shares edges with 2 Na and 4 Mn, and corners with 4 Na.", "The Na₂MnCl₄ in the mixture lies 8 meV per atom below a measured form, which is in space group Pbam (COD 2106200).", "The relaxed crystal is itself among the listed phases, one from the Materials Project, and the Materials Project or the COD lists a sample in its space group.", "The magnetic order is undecided, since the lowest states are too close to rank with confidence.", "The gap depends on the order: in r²SCAN+U and on the same k-points, another state, with a net moment of 15.0 μB per formula unit, has a gap that is 0.06 eV narrower.", "Occupations of the d shells' natural orbitals, out of 1 for each spin, with U = 1.7 eV on Mn: Mn, majority 1.00 × 5 and minority 0.09 × 2, 0.02 × 3."]}, "run_times": {"relaxation_and_ground_state": ["r²SCAN+U single point, 8 runs (spin-polarised): from 5 s (13 atoms, 3×3×3 k-mesh) to 24 s (13 atoms, 5×5×5 k-mesh) on 4 vCPUs (AMD EPYC), summing to 89 s.", "r²SCAN+U single point, 6 runs (spin-polarised): from 7 s (26 atoms, 64 k-points) to 13 s (26 atoms, 32 k-points, light settings) on 16 vCPUs (AMD EPYC), summing to 63 s.", "r²SCAN+U relaxation (13 atoms, 3×3×3 k-mesh, spin-polarised, 5 steps): 19 s on 4 vCPUs (AMD EPYC).", "r²SCAN+U single point with band energies, 2 runs (26 atoms, 64 k-points, spin-polarised): 15 s (bands at 12 k-points) and 21 s (bands at 26 k-points) on 16 vCPUs (AMD EPYC).", "Together these used 34 vCPU-minutes."]}}